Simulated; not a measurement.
{"formula": "YbRh6As4", "space_group": "P-6m2", "property": "magnetic ground state among collinear orders", "method": {"name": "r²SCAN", "program": "dft", "known_error": "On compounds of Ce, Yb and the actinides in our tests, it told rightly whether a magnet has a net moment or is an antiferromagnet in 29 of 41, and gave moments to 30 of 43 that have no magnetic order."}, "notes": ["The moments are spins alone, and a site's is that within a sphere whose radius is about 0.4 of its atom's shortest bond.", "The values with spin–orbit coupling rest on a further run, with no atom moved and the spins started along c. All the others leave it out.", "r²SCAN binds trivalent Yb too weakly, by about 0.6 eV for each Yb atom beyond its usual error, and divalent YbCl₂ by 0.4, in our tests against measurement. It also puts Yb's filled 4f levels too high, which narrows the gap of a compound of divalent Yb or closes it."], "caution": "Some of these results are doubtful; see the notes after them.", "values": {"magnetic_order": "ferromagnetic", "kind_of_order_is_decided_in_this_method": false, "net_moment_μB_per_formula_unit": 0.14, "magnetisation_T": 0.009, "site_moments_μB": {"Yb": 0.14}, "spin_polarisation_at_fermi_level_percent": -31, "with_spin_orbit": {"sizes_of_spin_moments_μB": {"Yb": 0.16}, "net_spin_moment_μB_per_formula_unit": 0.15}, "without_it_on_the_same_k_points": {"sizes_of_spin_moments_μB": {"Yb": 0.15}, "net_spin_moment_μB_per_formula_unit": 0.14}}, "structure": {"cell": {"a": 7.221, "c": 3.773}, "sites": [["Yb", "1a", 0, 0, 0], ["Rh", "3j", 0.5344, 0.4656, 0], ["Rh", "3k", 0.1992, 0.8008, 0.5], ["As", "1c", "1/3", "2/3", 0], ["As", "3k", 0.8122, 0.1878, 0.5]], "relaxed_in": "r²SCAN", "starting_structure": "a measured one from the Crystallography Open Database"}, "ground_state": {"method": "r²SCAN", "program": "dft", "energy_above_hull_meV_per_atom": 0}, "notes_on_the_results": {"notes": ["The polarisation is averaged over about 0.1 eV, and is negative since it favours the minority spin.", "The magnetic order is undecided, since the lowest states are too close to rank with confidence. The values are for one of them. DFT often gives a metal weak moments that the real one lacks, so this one's may not be real.", "No state is clearly lower than this one, of those found from eight collinear starts. With the full k-points, and relaxed only where that promised a gain, the best other state, which has no moments, lies 0.3 meV per Yb lower. That is so slight that parallel spins are shown by convention.", "Spin–orbit coupling takes the ground state's density of states at the Fermi level from 0.74 to 1.11 per eV per atom. So large a change may come from a sharp peak, and is then unreliable."]}}